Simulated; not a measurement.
{"formula": "RbInH2", "space_group": "Pnma", "property": "orbital make-up of the electronic states", "method": {"name": "r²SCAN, with Löwdin's projections of the states", "program": "our DFT code", "known_error": "In our tests on 61 crystals, our DFT code and VASP agreed within 0.05 eV on a centre and 1 point on a share nine times in ten, but another choice of orbitals often changes a share by 10 to 60% of itself, and typically moves a centre by 0.1 eV, or by 0.3 for an early metal's d and 0.7 for a metal's p."}, "notes": ["Our DFT code projects the states on free atoms' orbitals, made orthogonal by Löwdin's method, and our own script averages over energy, so counts and shares are approximate.", "A shell's centre is the mean energy of the middle 80% of its filled states, over all its element's atoms, and its marks are the means around their 10% and 90% points. Its count includes its share of the bonds, so a formally empty shell has one too.", "Energies are from the valence-band top, and states are counted down to −12 eV, or −17 for Rb 4p, In 5s and In 5p. A shell may have gaps between its marks, so its centre is a mean and needn't be a level. Weight in a distant band can pull a mark far out, and the centre too.", "The shares of the highest filled and the lowest empty state are means over any states that are degenerate with them. Those within 0.3 eV can differ, since a flatter band nearby can outweigh that state.", "The rest of the states lies in shells that aren't named, such as most elements' outer s, or in no orbital, as between the atoms. Most metals' empty p shells aren't projected on, so their neighbours' counts and shares take in part of that weight.", "These states are calculated without spin–orbit coupling, which would split In 5p and Rb 4p.", "The remaining notes are on the crystal's structure and ground state.", "The gap in r²SCAN is typically 20 to 30% too narrow, by our tests."], "caution": "The crystal's structure or ground state is in some doubt; see the notes after the results.", "structure": {"cell": {"a": 8.303, "b": 5.101, "c": 8.463}, "sites": [["Rb", "4c", 0.1253, 0.25, 0.1358], ["In", "4c", 0.0593, 0.25, 0.551], ["H", "4c", 0.0838, 0.25, 0.7652], ["H", "4c", 0.274, 0.25, 0.4923]], "relaxed_in": "r²SCAN", "starting_structure": "a guess, made by putting other elements into another crystal's structure, and relaxing or resizing it with learned potentials"}, "values": {"filled_shells": {"Rb 4p": {"electrons_per_atom": 6.0, "centre_eV": -12.13, "lower_mark_eV": -12.3, "upper_mark_eV": -12.0}, "In 5s": {"electrons_per_atom": 1.1, "centre_eV": -6.06, "lower_mark_eV": -7.3, "upper_mark_eV": -2.1}, "In 5p": {"electrons_per_atom": 2.3, "centre_eV": -2.42, "lower_mark_eV": -5.9, "upper_mark_eV": -0.6}, "H 1s": {"electrons_per_atom": 1.2, "centre_eV": -3.61, "lower_mark_eV": -6.5, "upper_mark_eV": -1.8}}, "shares_within_0.3_eV_of_the_valence_band_top_percent": {"In 5p": 95, "In 5s": 2, "the rest": 3}, "shares_within_0.3_eV_of_the_conduction_band_bottom_percent": {"In 5p": 47, "In 5s": 35, "H 1s": 3, "the rest": 15}, "shares_of_the_highest_filled_state_percent": {"In 5p": 97, "the rest": 3}, "shares_of_the_lowest_empty_state_percent": {"In 5p": 46, "In 5s": 39, "H 1s": 1, "the rest": 14}}, "ground_state": {"method": "r²SCAN", "program": "our DFT code", "energy_above_hull_meV_per_atom": 12, "magnetic_order": "none"}, "notes_on_the_results": {"notes": ["The highest energy at which Rb 4p holds most of the states is −11.98 eV, and the next band begins 4.30 eV above that.", "The remaining notes are on the crystal's structure and ground state.", "The crystal's relaxation moved far from the starting structure.", "The crystal lies 12 meV per atom above another structure of this formula, one from OQMD in space group Cmcm."]}, "run_times": {"this_property": ["Our DFT code, r²SCAN single point with density of states (16 atoms, 45 k-points, 539-point k-mesh for the density of states): 30 s on 16 vCPUs (Intel Xeon)."]}}